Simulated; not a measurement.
{"formula": "Cu2ZnSnSe4", "space_group": "I-42m", "property": "the optical frequencies, with the atoms that move in each", "method": {"name": "lattice dynamics at Γ, starting from the crystal as relaxed in optB88-vdW", "program": "VASP 6.6.1", "run_in": "optB88-vdW", "as_run": ["VASP calculated the vibrations at Γ from displacements in optB88-vdW, for the relaxed crystal."], "in_general": "The harmonic frequencies at the zone centre of the primitive cell are calculated in the ground state's own method and magnetic order, for a metal or an insulator. They leave out the longitudinal shift, anharmonicity and the rest of the zone, so they can't show that a crystal is stable. Against 15 or more crystals' measurements, r²SCAN's and HSE06's highest frequency was typically 2 or 3% off, more if soft. Our DFT code gives the force constants, or VASP the forces on displaced atoms, from which our own scripts take them. The scripts impose the crystal's symmetry and the acoustic sum rule, and find the modes."}, "notes": ["VASP calculated the vibrations at Γ from displacements in optB88-vdW, for the relaxed crystal."], "structure": {"cell": {"a": 5.758, "c": 11.529}, "sites": [["Cu", "4d", 0, 0.5, 0.25], ["Zn", "2a", 0, 0, 0], ["Sn", "2b", 0, 0, 0.5], ["Se", "8i", 0.2401, 0.2401, 0.1351]], "relaxed_in": "optB88-vdW", "starting_structure": "a calculated one from the Materials Project"}, "values": {"lowest_optical_vibration_at_Γ_in_cm⁻¹": 52, "highest_vibration_at_Γ_without_the_longitudinal_shift_in_cm⁻¹": 213}, "notes_on_the_results": {"notes": ["Optical vibrations at Γ in cm⁻¹, each with the element that has the largest share of its kinetic energy: 52 (×2, 37% Se), 57 (74% Cu), 73 (34% Sn), 79 (×2, 37% Se), 142 (79% Cu), 146 (×2, 60% Cu), 162 (100% Se), 167 (100% Se), 176 (×2, 49% Se), 176 (100% Se), 187 (×2, 63% Se), 195 (74% Se), 202 (×2, 60% Se), 208 (50% Se), 213 (54% Se).", "Each element's frequency in cm⁻¹, if one of its atoms moved in every primitive cell, all in step, with the other atoms held, as a root mean square over sites and directions: Cu 126, Zn 143, Sn 144 and Se 157. The root mean square of all the frequencies at Γ, with the three acoustic ones as zero, is 146 cm⁻¹."], "on_the_method": {"caveats": ["This is the stannite ordering. Neutron studies find the kesterite ordering, with Cu and Zn partly mixed."]}}, "run_times": {"this_calculation": ["VASP, optB88-vdW forces in one displaced cell for Γ phonons, 16 runs (8 atoms, 432 k-points): 2.3 to 6.5 min each on 16 vCPUs (AMD EPYC), summing to 71 min."]}}